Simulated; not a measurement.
{"formula": "HgTiO3", "space_group": "R-3c", "property": "relaxed structure and formation energy", "method": {"name": "r²SCAN", "program": "dft", "known_error": "On oxides and halides in our tests, it missed measured formation enthalpies by 0.07 eV per atom and volumes by 1% on average. Its competing phases and elements may have used any of our builds. Put on one zero, their energies agreed within 0.13 meV per atom in nine of ten, but about one magnetic run in fifty ended in another state."}, "notes": ["A learned potential took the relaxation's first steps, and DFT finished it. No distortion of lower symmetry was looked for, except any that an order of spins or orbitals brings, so the crystal may be unstable against one.", "The values with spin–orbit coupling rest on a further run, with no atom moved. All the others leave it out.", "The hull is built from a list of measured and predicted phases of these elements, in the same method. Most of those were relaxed by a learned potential and then loosely by DFT, which in a few left the potential's cell as it was.", "In our tests the cohesive energies of 22 transition metals missed by 0.4 eV per atom on average, and a compound carries its elements' errors in proportion.", "The measured crystal that matches it was made under high pressure, and may be only metastable at normal pressure.", "A real form can lie above another if it is made at high pressure or temperature. DFT can also misrank two forms, as r²SCAN puts rutile above anatase, and hcp Co above bcc.", "The gap in r²SCAN is typically 20 to 30% too narrow, by our tests."], "values": {"formation_energy_eV_per_atom": -2.084, "energy_above_hull_meV_per_atom": 73, "cohesive_energy_eV_per_atom": 4.82, "band_gap_eV": 1.83, "gap_is_direct": true, "least_direct_gap_eV": 1.83, "density_g_per_cm3": 8.62, "volume_Å3_per_atom": 11.42, "magnetic_order": "none", "formation_energy_with_spin_orbit_eV_per_atom": -2.078, "band_gap_with_spin_orbit_eV": 1.75, "least_direct_gap_with_spin_orbit_eV": 1.75, "dimensions_of_bonding": 3, "is_polar": false, "nearest_neighbours_Å": {"Ti–O": 1.98, "Hg–O": 2.24}, "neighbours": {"Hg": "9 O (3 at 2.24 and 6 at 2.79 Å) [HgO₃ trigonal plane; 3 more O at 3.14 Å]", "Ti": "6 O at 1.98 Å [TiO₆ octahedron]", "O": "2 Ti at 1.98 Å (154° apart) and 3 Hg (1 at 2.24 and 2 at 2.79 Å)"}, "shortest_distances_of_other_pairs_Å": {"Hg–Ti": 3.31, "Hg–Hg": 3.85, "Ti–Ti": 3.85}, "lowest_mixture_of_other_formulas": [{"formula": "TiO2", "space_group": "I4_1/amd", "share_of_atoms": 0.6, "formation_energy_eV_per_atom": -3.326, "structure_is_from": "the Materials Project"}, {"formula": "HgO", "space_group": "Pnma", "share_of_atoms": 0.4, "formation_energy_eV_per_atom": -0.403, "structure_is_from": "the Materials Project"}], "energy_above_that_mixture_meV_per_atom": 73}, "structure": {"cell": {"a": 5.385, "c": 13.64}, "sites": [["Hg", "6a", 0, 0, 0.25], ["Ti", "6b", 0, 0, 0], ["O", "18e", 0.4166, 0, 0.25]], "relaxed_in": "r²SCAN", "before_relaxation": {"source": "a measured one from the Crystallography Open Database", "space_group": "R-3c", "cell": {"a": 5.378, "c": 13.604}, "sites": [["Hg", "6a", 0, 0, 0.25], ["Ti", "6b", 0, 0, 0], ["O", "18e", 0.415, 0, 0.25]]}}, "measured": ["Measured at an unlisted temperature: a = 5.378 Å and c = 13.604 Å (Sleight and Prewitt, Journal of Solid State Chemistry 6, 509, 1973; COD 1528887). That crystal was made under high pressure. The relaxed volume is 0.5% larger. In the measured cell, the relaxed fractional coordinates put every atom within 0.01 Å of its measured place."], "notes_on_the_results": {"notes": ["Through its 9 O, Hg shares faces with 2 Ti, edges with 6 Hg and 6 Ti, and corners with 6 Hg. Through its 6 O, Ti shares faces with 2 Hg, edges with 6 Hg, and corners with 6 Ti (Ti–O–Ti 154°).", "The formation energy is relative to solid Hg, ω-Ti (lower in r²SCAN than its usual form) and O₂ molecules.", "Another structure of this formula, one built by analogy with a form of CdTiO₃, in space group R-3, lies 19 meV per atom below the crystal. That structure has a formation energy of −2.102 eV per atom and 12.4 Å³ per atom, and is listed with 10 atoms in its primitive cell. On its own mesh of k-points, that structure's gap is 2.0 eV in r²SCAN.", "The TiO₂ in the mixture lies 14 meV per atom below its usual form, which is in space group P4_2/mnm (COD 9001681).", "The relaxed crystal is itself among the listed phases, one from the Materials Project, and the Materials Project or the COD lists a sample in its space group.", "No moments survive from a start with parallel spins.", "The band gap is direct, at Γ."]}, "run_times": {"relaxation_and_ground_state": ["The learned potential PET-MAD, first guess at the structure, which DFT may not use (10 atoms): 12 s on 4 vCPUs (AMD EPYC).", "r²SCAN single point, 3 runs (10 atoms): from 6 s (4×4×4 k-mesh) to 8 s (7×7×7 k-mesh) on 4 vCPUs (AMD EPYC), summing to 21 s.", "r²SCAN relaxation (10 atoms, 108 k-points, 5 steps): 9 s on 4 vCPUs (AMD EPYC).", "r²SCAN single point with band energies, 2 runs (10 atoms, 108 k-points): 7 s (bands at 3 k-points) and 9 s (bands at 65 k-points) on 4 vCPUs (AMD EPYC).", "r²SCAN+SOC single point with band energies (10 atoms, 4×4×4 k-mesh, bands at 8 k-points): 11 s on 4 vCPUs (AMD EPYC).", "Together these used 4.6 vCPU-minutes."]}}